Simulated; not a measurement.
{"material": "amorphous SiO₂/largely crystalline HfO₂ with an oxide layer of 50% B and 50% La", "family": "dipole layers between amorphous silica and largely crystalline hafnia", "design": {"dopant": "B", "codopant": "La", "share": 50}, "added_cations_1e14_per_cm2": {"B": 3.63, "La": 3.63}, "method": "Learned potentials made this structure. NEP89 quenched the two films, and PET-MAD relaxed them, and then, with every mass set to 25 u, melted the middle of the stack at 5000 K, held it at 3200 K for 4.5 ps, cooled it to 1400 K in 9 ps and then to 100 K, and relaxed it. r²SCAN at 500 eV (PAW, Γ point, dipole correction) then relaxed it for up to 12 steps, towards 0.12 eV/Å. Atoms tagged 0 stayed where the potentials put them, and those tagged 2 moved as one body. The undoped stacks' and crystalline oxides' values were calculated beforehand in the DFT code, with the same PAW files. A threshold shift is the vacuum step of a blank, which is the same stack with a layer of HfO₂, less this stack's.", "check_against_measurements": "This method missed its check: for six elements, differences between mean shifts were 0.32 V off, where 0.25 was allowed and predicting no change gives 0.44. That supports a large change's direction, and not its size. The other quantities are unchecked.", "limits": "There is no silicon channel, gate metal or fixed charge, and the layer was put at the interface by hand. The potentials have no explicit long-range electrostatics. PET-MAD's energies favour large dipoles more than r²SCAN's do, so it probably exaggerates differences between layers. The slab's free faces can set its gap. The melt's height is fixed by an assumed volume for each oxide, which the added thickness mostly repeats.", "note": "This is one small glass. Its step scatters from glass to glass by 0.6 to 1.2 V, depending on the layer, so only the mean of many is a prediction. A state's shares are as the DFT code divides it among the atoms, and another division would give other shares.", "zero_of_the_shifts": "The blank only adds HfO₂ to HfO₂, which should shift nothing, yet its vacuum step lies 0.26 ± 0.05 V from that of the stack with no layer, for an unknown cause. So the zero of these shifts is unsure by about that much, and those from the blank were mostly more negative than the measured ones.", "threshold_shift_of_all_cells_V": {"mean": -0.439, "standard_error": 0.071, "cells": 127, "mean_from_the_stack_with_no_layer": -0.179}, "r2SCAN": {"vacuum_step_hafnia_less_silica_eV": 0.403, "slab_gap_eV": 3.692, "highest_filled_state_shares": {"Si": 0.0, "O": 0.95, "Hf": 0.05, "B": 0.0, "La": 0.0}, "lowest_empty_state_shares": {"Si": 0.3, "O": 0.67, "Hf": 0.0, "B": 0.0, "La": 0.02}, "threshold_shift_V": -1.65, "largest_force_left_eV_per_angstrom": 0.105, "dopants": {"B": {"effective_coordination_number": 2.97, "oxygen_bond_angstrom": 1.375, "share_of_its_oxygens_on_Si": 0.09, "share_of_its_oxygens_on_Hf": 0.73}, "La": {"effective_coordination_number": 4.54, "oxygen_bond_angstrom": 2.372, "share_of_its_oxygens_on_Si": 0.37, "share_of_its_oxygens_on_Hf": 0.63}}, "Si_O_Si_bridges": 44, "oxygens_on_one_Si": 8, "O_O_bonds": 0}, "structure_from_the_learned_potentials": {"cell_angstrom": [10.5, 10.5, 29.0], "elements": "Si O O O O O O Si O Si O O Si O Si Si O O O O O O O Si O Si Si Si O Si O O Si O Si O O O Si Si O O O O O O Si Si O O O O O O Si Si O O O O O Si Si O O O O Si O Si O Si Hf O O Hf O O Hf Hf Hf O O Hf O O Hf O O O O O O Hf Hf O O Hf O O O O O O O O Hf O O Hf O O Hf Hf O O Hf O O O O O O Hf O Hf O O O Hf O O O Hf Hf Hf Hf O O O O O Hf Hf O O O B La O La La O O O O B O O O B B La O", "tags": "11101010101011101001100101010110001111101001011000011100110100110100000121111222111222112121221211121112111222122122121122212111121221212121222211111111111111111111", "positions_angstrom": [[8.865, 7.199, 13.551], [2.926, 9.923, 11.306], [8.514, 7.836, 12.068], [4.388, 4.452, 6.084], [1.68, 8.541, 9.379], [7.135, 4.186, 6.016], [2.458, 2.083, 12.002], [8.097, 5.47, 6.392], [7.032, 2.03, 12.218], [2.338, 1.19, 5.828], [9.04, 2.09, 10.487], [5.652, 2.505, 7.461], [5.496, 6.269, 8.991], [6.85, 6.405, 9.902], [10.445, 5.433, 11.58], [0.326, 8.301, 8.453], [8.937, 10.145, 11.113], [5.387, 7.601, 8.061], [7.51, 8.94, 6.994], [9.785, 1.327, 12.928], [4.514, 6.399, 14.722], [2.685, 3.723, 7.796], [7.8, 0.941, 7.585], [1.897, 3.435, 11.279], [9.202, 10.196, 5.439], [7.447, 2.367, 10.692], [0.176, 9.542, 5.77], [2.867, 5.99, 10.772], [9.549, 5.746, 5.691], [2.376, 0.882, 10.896], [9.264, 5.432, 10.51], [5.148, 8.707, 5.799], [6.307, 1.23, 8.233], [0.181, 9.492, 7.385], [1.974, 8.618, 10.984], [4.499, 8.737, 17.881], [9.596, 8.188, 9.518], [4.007, 6.078, 9.622], [7.97, 5.224, 9.548], [5.132, 10.328, 6.056], [7.592, 6.734, 14.373], [1.743, 5.409, 5.856], [5.978, 4.854, 8.297], [3.098, 4.525, 11.422], [0.517, 6.892, 7.663], [3.166, 1.406, 9.569], [3.072, 5.88, 15.328], [0.481, 6.482, 6.089], [0.49, 7.967, 5.303], [2.345, 2.781, 5.37], [3.814, 0.568, 5.51], [2.692, 9.095, 13.966], [0.774, 0.666, 10.676], [0.562, 3.967, 12.073], [2.765, 4.144, 6.226], [6.256, 7.944, 6.731], [7.3, 3.871, 10.164], [3.03, 7.446, 11.509], [8.501, 5.274, 7.967], [6.453, 1.417, 9.807], [6.557, 0.323, 5.393], [7.849, 10.387, 6.324], [9.824, 0.977, 11.358], [0.523, 8.57, 11.709], [1.267, 0.123, 5.198], [1.396, 3.102, 9.755], [5.297, 0.058, 7.681], [2.272, 2.344, 8.541], [1.971, 1.234, 7.411], [5.749, 4.013, 6.907], [7.004, 6.656, 6.112], [9.493, 8.647, 11.082], [10.007, 2.129, 23.366], [4.854, 3.781, 19.482], [7.278, 3.994, 20.135], [0.664, 5.437, 19.727], [9.325, 8.992, 19.242], [3.609, 3.878, 23.793], [2.166, 7.376, 22.271], [4.757, 5.626, 23.359], [3.397, 4.105, 18.118], [9.266, 4.275, 16.487], [4.508, 5.867, 17.923], [10.005, 5.628, 23.375], [6.007, 5.627, 21.774], [6.049, 0.376, 23.741], [1.062, 2.085, 19.625], [1.914, 5.558, 14.241], [8.857, 7.379, 23.802], [3.144, 4.4, 16.095], [8.86, 0.385, 23.801], [4.464, 7.39, 19.957], [8.858, 3.877, 23.797], [4.755, 9.124, 23.365], [0.683, 9.303, 19.639], [0.756, 9.122, 21.79], [7.806, 2.085, 18.311], [8.493, 4.304, 18.482], [9.668, 8.295, 14.55], [0.8, 3.88, 23.74], [7.003, 7.428, 20.142], [1.214, 6.009, 10.668], [9.534, 5.946, 18.891], [3.284, 9.125, 21.977], [7.044, 5.682, 18.06], [5.373, 9.19, 15.421], [3.038, 7.38, 18.381], [8.536, 2.129, 21.978], [0.8, 0.378, 23.74], [7.422, 7.378, 22.268], [2.273, 2.319, 17.885], [3.608, 7.376, 23.792], [10.007, 9.128, 23.377], [5.813, 5.75, 19.651], [8.535, 9.13, 21.99], [3.281, 5.627, 21.976], [8.523, 0.036, 18.332], [0.763, 2.127, 21.784], [1.307, 1.758, 15.759], [7.302, 0.293, 20.131], [0.755, 5.631, 21.788], [3.287, 2.125, 21.983], [6.049, 3.883, 23.74], [6.133, 2.095, 19.502], [3.609, 0.374, 23.796], [5.789, 9.027, 19.64], [10.164, 3.557, 19.458], [1.957, 0.35, 20.22], [1.972, 5.537, 18.246], [7.423, 0.379, 22.273], [1.656, 7.382, 20.087], [8.534, 5.63, 21.987], [6.048, 7.373, 23.736], [7.916, 1.38, 13.842], [7.42, 3.88, 22.268], [5.077, 10.477, 16.947], [4.755, 2.126, 23.372], [1.662, 8.871, 17.983], [6.009, 2.133, 21.789], [6.84, 9.486, 17.792], [0.799, 7.379, 23.749], [6.01, 9.122, 21.783], [2.171, 3.876, 22.267], [2.172, 0.375, 22.269], [8.675, 3.097, 14.581], [9.942, 6.022, 13.023], [9.275, 9.939, 16.264], [8.911, 9.411, 15.07], [4.59, 8.45, 13.482], [10.426, 0.726, 18.709], [0.689, 3.772, 14.824], [1.408, 9.254, 15.69], [5.307, 2.278, 17.277], [3.138, 0.503, 16.544], [2.15, 3.828, 20.103], [7.986, 9.933, 14.216], [6.258, 2.481, 16.314], [6.983, 3.668, 16.211], [2.605, 7.145, 16.278], [4.988, 0.471, 19.092], [2.246, 1.535, 16.698], [8.292, 3.704, 15.739], [6.224, 7.054, 16.334], [6.504, 1.429, 15.463]]}, "structure_after_r2SCAN": {"cell_angstrom": [10.5, 10.5, 29.0], "elements": "Si O O O O O O Si O Si O O Si O Si Si O O O O O O O Si O Si Si Si O Si O O Si O Si O O O Si Si O O O O O O Si Si O O O O O O Si Si O O O O O Si Si O O O O Si O Si O Si Hf O O Hf O O Hf Hf Hf O O Hf O O Hf O O O O O O Hf Hf O O Hf O O O O O O O O Hf O O Hf O O Hf Hf O O Hf O O O O O O Hf O Hf O O O Hf O O O Hf Hf Hf Hf O O O O O Hf Hf O O O B La O La La O O O O B O O O B B La O", "tags": "11101010101011101001100101010110001111101001011000011100110100110100000121111222111222112121221211121112111222122122121122212111121221212121222211111111111111111111", "positions_angstrom": [[9.14, 7.25, 13.508], [3.028, 9.904, 11.118], [8.623, 7.871, 12.066], [4.388, 4.452, 6.084], [1.706, 8.51, 9.327], [7.135, 4.186, 6.016], [2.488, 2.02, 11.93], [8.097, 5.47, 6.392], [7.211, 2.047, 12.187], [2.338, 1.19, 5.828], [9.101, 2.087, 10.302], [5.652, 2.505, 7.461], [5.535, 6.269, 8.998], [6.9, 6.417, 9.887], [10.553, 5.415, 11.526], [0.326, 8.301, 8.453], [8.988, 10.158, 10.932], [5.387, 7.601, 8.061], [7.51, 8.94, 6.994], [9.99, 1.296, 12.7], [4.889, 6.536, 14.34], [2.685, 3.723, 7.796], [7.8, 0.941, 7.585], [1.948, 3.396, 11.25], [9.202, 10.196, 5.439], [7.53, 2.369, 10.641], [0.176, 9.542, 5.77], [2.924, 5.967, 10.783], [9.549, 5.746, 5.691], [2.445, 0.857, 10.789], [9.32, 5.408, 10.511], [5.148, 8.707, 5.799], [6.307, 1.23, 8.233], [0.181, 9.492, 7.385], [2.04, 8.61, 10.926], [5.045, 8.895, 17.636], [9.605, 8.137, 9.496], [4.072, 6.079, 9.645], [8.021, 5.231, 9.562], [5.132, 10.328, 6.056], [7.961, 6.681, 14.368], [1.743, 5.409, 5.856], [5.978, 4.854, 8.297], [3.16, 4.474, 11.374], [0.517, 6.892, 7.663], [3.264, 1.471, 9.512], [3.48, 6.06, 15.032], [0.481, 6.482, 6.089], [0.49, 7.967, 5.303], [2.345, 2.781, 5.37], [3.814, 0.568, 5.51], [2.915, 9.317, 13.695], [0.862, 0.631, 10.442], [0.645, 3.96, 12.051], [2.765, 4.144, 6.226], [6.256, 7.944, 6.731], [7.335, 3.878, 10.139], [3.058, 7.437, 11.484], [8.501, 5.274, 7.967], [6.481, 1.424, 9.802], [6.557, 0.323, 5.393], [7.849, 10.387, 6.324], [9.919, 0.969, 11.142], [0.588, 8.631, 11.644], [1.267, 0.123, 5.198], [1.393, 3.084, 9.736], [5.297, 0.058, 7.681], [2.272, 2.344, 8.541], [1.971, 1.234, 7.411], [5.749, 4.013, 6.907], [7.004, 6.656, 6.112], [9.553, 8.669, 11.038], [10.573, 2.31, 23.102], [5.379, 3.976, 19.297], [7.837, 4.174, 19.884], [1.238, 5.61, 19.459], [9.863, 9.188, 18.945], [4.176, 4.059, 23.529], [2.733, 7.558, 22.007], [5.324, 5.807, 23.095], [3.979, 4.223, 17.839], [9.646, 4.454, 16.241], [5.026, 6.009, 17.664], [10.572, 5.81, 23.111], [6.573, 5.808, 21.51], [6.615, 0.557, 23.476], [1.592, 2.273, 19.366], [2.25, 5.763, 14.011], [9.424, 7.561, 23.538], [3.547, 4.589, 15.804], [9.427, 0.566, 23.537], [5.003, 7.551, 19.693], [9.425, 4.058, 23.532], [5.322, 9.305, 23.101], [1.214, 9.497, 19.387], [1.323, 9.303, 21.526], [8.221, 2.293, 17.99], [9.036, 4.558, 18.258], [9.968, 8.374, 14.43], [1.366, 4.061, 23.475], [7.549, 7.62, 19.864], [1.289, 5.971, 10.58], [10.128, 6.158, 18.592], [3.851, 9.306, 21.713], [7.552, 5.867, 17.831], [5.727, 9.385, 15.137], [3.549, 7.545, 18.118], [9.103, 2.311, 21.713], [1.367, 0.56, 23.476], [7.989, 7.56, 22.004], [2.737, 2.519, 17.587], [4.175, 7.558, 23.528], [10.574, 9.309, 23.113], [6.326, 5.924, 19.416], [9.102, 9.312, 21.726], [3.847, 5.808, 21.712], [9.032, 0.238, 18.076], [1.33, 2.309, 21.52], [1.769, 1.843, 15.502], [7.864, 0.492, 19.863], [1.321, 5.812, 21.524], [3.854, 2.307, 21.719], [6.616, 4.064, 23.476], [6.666, 2.303, 19.295], [4.176, 0.556, 23.532], [6.341, 9.185, 19.38], [10.699, 3.751, 19.19], [2.493, 0.544, 19.952], [2.519, 5.691, 17.971], [7.99, 0.561, 22.009], [2.2, 7.563, 19.816], [9.101, 5.811, 21.723], [6.615, 7.554, 23.472], [8.237, 1.458, 13.758], [7.986, 4.061, 22.004], [5.566, 10.663, 16.695], [5.322, 2.308, 23.108], [2.21, 9.064, 17.744], [6.576, 2.314, 21.525], [7.368, 9.671, 17.507], [1.366, 7.56, 23.485], [6.576, 9.304, 21.519], [2.738, 4.058, 22.003], [2.739, 0.557, 22.005], [9.126, 3.13, 14.43], [10.195, 6.105, 12.941], [9.758, 10.194, 15.985], [9.288, 9.541, 14.891], [4.823, 8.647, 13.244], [10.942, 0.928, 18.438], [1.14, 3.972, 14.818], [1.775, 9.501, 15.517], [5.583, 2.701, 17.006], [3.621, 0.662, 16.323], [2.706, 3.991, 19.83], [8.284, 10.007, 14.103], [6.6, 2.762, 16.107], [7.342, 3.905, 15.859], [3.141, 7.342, 16.015], [5.556, 0.689, 18.789], [2.723, 1.686, 16.446], [8.679, 3.854, 15.494], [6.551, 7.216, 16.125], [6.878, 1.588, 15.403]]}, "run_times": ["melt and quench of 2 cells with the learned potential PET-MAD, 64 runs (164 atoms): 2,577 to 6,967 s each on 4 vCPUs (AMD EPYC, Intel Xeon).", "r²SCAN relaxation, 128 runs (164 atoms): 108 to 1,309 s each on 16 vCPUs (AMD EPYC, Intel Xeon).", "HSE06 single point, 4 runs (164 atoms): 462 to 639 s each on 16 vCPUs (AMD EPYC)."]}